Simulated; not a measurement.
{"formula": "PbHfO3", "space_group": "Pbam", "property": "the elastic constants, and the bulk, shear and Young's moduli", "method": {"name": "small strains, starting from the crystal as relaxed in r²SCAN+D4", "program": "our DFT code", "run_in": "r²SCAN+D4", "as_run": ["Our DFT code strained the relaxed crystal, in r²SCAN+D4."], "in_general": "The cell is strained slightly along each independent direction, its atoms are relaxed, and the elastic constants are read from the stresses, in the ground state's own method and magnetic order. The moduli are Hill's means for a dense polycrystal at 0 K. They say how a perfect crystal gives at first, and nothing of when it yields or breaks. Our DFT code, VASP or ABINIT gives the forces and stresses, and our own scripts fit the constants to them. Outside our DFT code they also relax the atoms, and they correct VASP's stress for its cutoff."}, "notes": ["Our DFT code strained the relaxed crystal, in r²SCAN+D4."], "values": {"bulk_modulus_in_GPa": 139, "shear_modulus_in_GPa": 81, "Young's_modulus_in_GPa": 203}, "structure": {"cell": {"a": 5.852, "b": 11.714, "c": 8.171}, "sites": [["Pb", "4g", 0.2082, 0.1298, 0], ["Pb", "4h", 0.2022, 0.1242, 0.5], ["Hf", "8i", 0.2418, 0.376, 0.2503], ["O", "4e", 0, 0, 0.2931], ["O", "4f", 0, 0.5, 0.2688], ["O", "4g", 0.2043, 0.9023, 0], ["O", "4h", 0.2281, 0.846, 0.5], ["O", "8i", 0.0281, 0.2395, 0.2216]], "relaxed_in": "r²SCAN+D4", "starting_structure": "a measured one from the Crystallography Open Database"}, "notes_on_the_results": {"notes": ["Elastic constants in GPa (atoms relaxed under strains of about 1%, x along a and y in the plane of a and b): C₁₁ = 209, C₁₂ = 91.7, C₁₃ = 66.2, C₂₂ = 282, C₂₃ = 97.1, C₃₃ = 266, C₄₄ = 78.8, C₅₅ = 72.0, C₆₆ = 87.5.", "A polycrystal, by Hill's mean: bulk modulus 139 GPa, shear modulus 80.6 GPa, Young's modulus 203 GPa, Poisson's ratio 0.26.", "A scan of these strained cells with the program dftd4 found no sharp step in D4."]}, "run_times": {"this_calculation": ["Our DFT code, r²SCAN+D4 relaxation in a fixed cell for the elastic constants, 7 runs (40 atoms, 36 k-points): from 54 s (5 steps) to 4.0 min (7 steps) on 16 vCPUs, summing to 16 min.", "dftd4, D4 dispersion coefficients under strain (40 atoms): 3 s on 4 vCPUs (AMD EPYC).", "Together these used 4.3 vCPU-hours."]}}